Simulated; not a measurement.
{"formula": "Cd4SiS6", "space_group": "Cc", "property": "relaxed structure and formation energy", "method": {"name": "r²SCAN", "program": "dft", "known_error": "On compounds other than oxides and halides in our tests, it missed measured formation enthalpies by 0.06 eV per atom and volumes by 1.6% on average. Its competing phases and elements may have used any of our builds. Put on one zero, their energies agreed within 0.13 meV per atom in nine of ten, but about one magnetic run in fifty ended in another state."}, "notes": ["A learned potential took the relaxation's first steps, and DFT finished it. No distortion of lower symmetry was looked for, except any that an order of spins or orbitals brings, so the crystal may be unstable against one.", "The hull is built from a list of measured and predicted phases of these elements, in the same method. Most of those were relaxed by a learned potential and then loosely by DFT, which in a few left the potential's cell as it was.", "A label such as Cd1 counts that element's sites, in the structure's order.", "The formation energy is relative to hcp Cd, diamond Si and orthorhombic S₈.", "Our list of phases has no other structure of this formula, so none was compared.", "The gap in r²SCAN is typically 20 to 30% too narrow, by our tests."], "structure": {"cell": {"a": 12.432, "b": 7.097, "c": 12.457, "beta": 110.54}, "sites": [["Cd", "4a", 0, 0.0774, 0], ["Cd", "4a", 0.1319, 0.3023, 0.3446], ["Cd", "4a", 0.3167, 0.3879, 0.6926], ["Cd", "4a", 0.3441, 0.1056, 0.0043], ["Si", "4a", 0.0674, 0.23, 0.7549], ["S", "4a", 0.1116, 0.4719, 0.6768], ["S", "4a", 0.1373, 0.0131, 0.2068], ["S", "4a", 0.1405, 0.2703, 0.9354], ["S", "4a", 0.3222, 0.2485, 0.507], ["S", "4a", 0.3863, 0.2617, 0.2031], ["S", "4a", 0.4485, 0.2707, 0.8862]], "relaxed_in": "r²SCAN", "before_relaxation": {"source": "a measured one from the Crystallography Open Database", "space_group": "Cc", "cell": {"a": 12.31, "b": 7.041, "c": 12.336, "beta": 110.38}, "sites": [["Cd", "4a", 0, 0.078, 0], ["Cd", "4a", 0.1314, 0.3038, 0.3449], ["Cd", "4a", 0.3147, 0.3858, 0.6922], ["Cd", "4a", 0.3438, 0.1057, 0.0047], ["Si", "4a", 0.0662, 0.2317, 0.7534], ["S", "4a", 0.1092, 0.4743, 0.6744], ["S", "4a", 0.1383, 0.0109, 0.2069], ["S", "4a", 0.1401, 0.2744, 0.9364], ["S", "4a", 0.3214, 0.2485, 0.5069], ["S", "4a", 0.3841, 0.2614, 0.2042], ["S", "4a", 0.4481, 0.2708, 0.8865]]}}, "values": {"formation_energy_eV_per_atom": -0.811, "energy_above_hull_meV_per_atom": 0, "cohesive_energy_eV_per_atom": 3.24, "band_gap_eV": 1.97, "gap_is_direct": true, "least_direct_gap_eV": 1.97, "density_g_per_cm3": 4.32, "volume_Å3_per_atom": 23.39, "magnetic_order": "none", "dimensions_of_bonding": 3, "is_polar": true, "nearest_neighbours_Å": {"Si–S": 2.11, "Cd–S": 2.53}, "neighbours": {"Cd1 and Cd3": "4 S at 2.53 to 2.62 Å [CdS₄, with angles of 95 to 122°]", "Cd2 and Cd4": "5 S (4 at 2.53 to 2.69 and 1 at 3.23 to 3.31 Å) [more S from 3.79 Å]", "Si": "4 S (2 at 2.11, 1 at 2.13 and 1 at 2.14 Å) [SiS₄ tetrahedron, angles 105 to 116°]", "S1 and S3": "1 Si at 2.13 to 2.14 Å and 3 Cd (2 at 2.56 to 2.64 and 1 at 3.23 to 3.31 Å)", "S2 and S5": "1 Si at 2.11 Å and 2 Cd at 2.58 to 2.69 Å", "S4 and S6": "4 Cd at 2.53 to 2.56 Å"}, "shortest_distances_of_other_pairs_Å": {"Cd–Si": 3.5, "Cd–Cd": 3.85}, "lowest_mixture_of_other_formulas": [{"formula": "Cd2SiS4", "space_group": "I-42m", "share_of_atoms": 0.636, "formation_energy_eV_per_atom": -0.801, "structure_is_from": "Alexandria"}, {"formula": "CdS", "space_group": "P6_3mc", "share_of_atoms": 0.364, "formation_energy_eV_per_atom": -0.81, "structure_is_from": "the Materials Project"}], "energy_above_that_mixture_meV_per_atom": -7}, "measured": ["Measured at an unlisted temperature: a = 12.310 Å, b = 7.041 Å, c = 12.336 Å and β = 110.38° (Krebs and Mandt, Zeitschrift für anorganische und allgemeine Chemie 388, 193, 1972; COD 1527686). The relaxed volume is 2.7% larger. In the measured cell, the relaxed fractional coordinates put every atom within 0.04 Å of its measured place.", "Measured: band gap 2.75 eV (monoclinic).", "Measured: density 4.41 g/cm³ (monoclinic, direct density measurement).", "Measured: density 4.446 g/cm³ (monoclinic, single crystal, X-ray density).", "Measured: volume 22.78 Å³/atom (diffraction)."], "notes_on_the_results": {"notes": ["Through their 4 S, Cd1 and Cd3 each share corners with 9 Cd (Cd–S–Cd 98 to 139°) and 2 Si. Through their 5 S, Cd2 and Cd4 each share an edge with 1 Si, and corners with 11 Cd (Cd–S–Cd 99 to 139°) and 1 Si. Through its 4 S, Si shares edges with 2 Cd, and corners with 6 Cd.", "The relaxed crystal is itself among the listed phases, one from the Materials Project, and the Materials Project or the COD lists a sample in its space group.", "No moments survive from a start with parallel spins.", "The band gap is direct, at Γ."]}, "run_times": {"relaxation_and_ground_state": ["The learned potential PET-MAD, first guess at the structure, which DFT may not use (22 atoms): 12 s on 4 vCPUs (Intel Xeon).", "r²SCAN single point, 2 runs (22 atoms): 17 s (24 k-points, spin-polarised) and 18 s (81 k-points) on 16 vCPUs (AMD EPYC).", "r²SCAN relaxation (22 atoms, 24 k-points, 5 steps): 17 s on 16 vCPUs (AMD EPYC).", "r²SCAN single point with band energies (22 atoms, 24 k-points, bands at 54 k-points): 37 s on 16 vCPUs (Intel Xeon).", "r²SCAN single point with band energies (22 atoms, 24 k-points, bands at 5 k-points): 26 s on 4 vCPUs (AMD EPYC).", "Together these used 26 vCPU-minutes."]}}